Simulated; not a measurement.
{"formula": "Sm4Ge3S12", "space_group": "R3c", "property": "lattice thermal conductivity", "of": {"temperature_K": 600}, "method": {"name": "the phonons' Boltzmann equation with three-phonon, four-phonon and isotope scattering, and wave-like tunnelling between branches, on forces from r²SCAN", "program": "Our DFT code, phono3py 4.13 and FourPhonon 1.3, with our own scripts for the force constants", "known_error": "In our tests near 300 K, some in PBEsol, crystals that were too anharmonic for this method or had imaginary modes came out at 0.3 to 4 times the measured value."}, "notes": ["The crystal is taken as perfectly ordered, and any mixing of its elements on one kind of site, as in a solid solution, would usually lower the conductivity, and greatly if their masses differ widely.", "An element's sites are numbered in the order in which the structure lists them.", "Wavevectors q are in the reciprocal axes of the conventional cell. After ≡ comes the shortest equivalent one.", "Our tests of these vibrations against measurement had no crystal with a partly filled 4f shell in the core.", "The remaining notes are on the crystal's structure and ground state.", "Sm is calculated as trivalent, with its 4f electrons held in the core, so their moment and levels are left out. Its PAW file is pslibrary's, regenerated with an added f projector that was set by agreement with VASP.", "Sm's empty 4f level may really lie below the conduction band, and narrow the gap.", "The gap in r²SCAN is usually too narrow, unless a real 4f level lies inside it."], "caution": "Some of these results are doubtful; see the notes after them.", "structure": {"cell": {"a": 19.312, "c": 7.896}, "sites": [["Sm", "6a", 0, 0, 0], ["Sm", "18b", 0.0064, 0.2345, 0.2154], ["Ge", "18b", 0.1467, 0.4678, 0.3299], ["S", "18b", 0.0633, 0.3927, 0.5317], ["S", "18b", 0.0884, 0.2023, 0.505], ["S", "18b", 0.1231, 0.0592, 0.2498], ["S", "18b", 0.1516, 0.3789, 0.1637]], "relaxed_in": "r²SCAN", "starting_structure": "a calculated one from the Materials Project"}, "values": {"conductivity_W_per_m_K": null}, "ground_state": {"method": "r²SCAN", "program": "our DFT code", "energy_above_hull_meV_per_atom": 0, "magnetic_order_without_4f_moments": "none"}, "notes_on_the_results": {"notes": ["The conductivity isn't settled, since at 600 K the calculated widths of its phonons are on average 9.2% of their frequencies, and we trust this perturbation theory only up to 8%. The fitted force constants give no imaginary phonon.", "The solution itself came to 0.40 W/(m K), as a mean over directions. That and the figures below may be far off, and count as no values. In our tests, crystals that were too anharmonic mostly came out at 0.4 to 0.9 times their measured conductivities, but CuI at 4 times. The force constants were fitted to the forces in 48 randomly displaced supercells, with Born charges found by perturbation theory in our DFT code with r²SCAN.", "By direction, the solution came to 0.35 W/(m K) in the plane of a and b, and 0.49 along c.", "The heat capacity is 1.80 MJ/(m³ K). In displacements as large as classical thermal motion's, the cubic forces are 24% of the harmonic ones. The strongest bonds set that figure, which says little of a loosely held atom. Over all the modes, most of which carry little heat, the phonons' widths are on average 9.2% of their frequencies. Four-phonon collisions make 33% of the scattering of those that carry the heat.", "Half of the heat is carried by phonons below 40 cm⁻¹, and nine tenths below 166, in a spectrum that reaches 426 and whose widest gap runs from 298 to 365. Half is carried by free paths of over 1.1 nm, in modes that hold 1.6% of the heat capacity. Half is carried by phonons that are faster than 1.3 km/s, and half by those that live longer than 0.88 ps. These medians follow whichever modes still carry the heat, so more scattering can raise them.", "By frequency, in steps of 50 cm⁻¹ from zero, the shares of the heat are 62, 18, 10, 3, 2 and 4%, with 2% above 300. By branch, counted from the lowest at each wavevector, the first 6 carry 13, 13, 4, 6, 20 and 3%, and the other 108 together 41%.", "These are the 8 modes with the largest shares of the heat on this mesh of 135 wavevectors, each with its number of equivalent wavevectors, its frequency, speed and lifetime, and their joint share: branch 5 at q = (0, 0, 1/5), ×2, 39 cm⁻¹, 4.3 km/s, 2.7 ps, 8.1%; branch 5 at q = (1/3, 0, 0), ×6, 28 cm⁻¹, 3.0 km/s, 2.2 ps, 6.1%; branch 2 at q = (0, 1/3, 1/5), ×6, 24 cm⁻¹, 2.2 km/s, 2.1 ps, 3.5%; branch 2 at q = (0, 0, 1/5), ×2, 18 cm⁻¹, 2.0 km/s, 3.8 ps, 2.6%; branch 1 at q = (0, 0, 1/5), ×2, 18 cm⁻¹, 2.0 km/s, 3.8 ps, 2.6%; branch 1 at q = (1/3, 0, 1/5), ×6, 20 cm⁻¹, 2.2 km/s, 1.5 ps, 2.5%; branch 5 at q = (1/3, 0, 1/5), ×6, 42 cm⁻¹, 2.5 km/s, 1.1 ps, 2.5%; branch 2 at q = (1/3, 0, 0), ×6, 14 cm⁻¹, 1.9 km/s, 1.9 ps, 2.1%. The modes nearest Γ also stand for the longer waves that the mesh misses, so their shares, and those of the lowest frequencies, depend on the mesh. The four-phonon rates are sampled at random, so the lifetime and share of a mode that is scattered mostly that way can be far off.", "It would be 21% higher without four-phonon scattering, the same with one isotope of each element, and 1% lower by relaxation times, which treat every collision as resisting the flow. Tunnelling between modes gives 73% of it, or 0.29 W/(m K), which is left out of the shares of the heat above. Our own correction for the longest sound waves, which phono3py's mesh samples poorly, gives 4% of the conductivity. In grains of 100 nm, whose walls scatter every phonon, it is 0.40 W/(m K), or 100% as much. That includes 0.29 W/(m K) of tunnelling, which was calculated again with the walls' scattering added to the modes' widths. Of the heat in those grains, tunnelling aside, half is carried below 41 cm⁻¹ and nine tenths below 168, and the lowest three branches carry 30%. With tunnelling, the conductivity within such a grain is 0.35 W/(m K) along a, 0.35 along b and 0.48 along c. Tunnelling isn't calculated again for the mean values without four-phonon scattering and with one isotope of each element, but is held at 0.29 W/(m K).", "By the fitted force constants, the lowest optical mode at Γ is 16 cm⁻¹, with 73% of its kinetic energy on Sm (71% on Sm2) and 21% on S; and the lowest mode of the waves that double the cell, at q = (0, 1/2, 1) ≡ (1/2, 1/2, 0), is 21 cm⁻¹, with 73% of its kinetic energy on Sm (66% on Sm2) and 19% on S. Under 40 cm⁻¹ the fit can be off by tens of cm⁻¹, and can hide a weak instability. A mode can be low because its atoms are heavy, so these shares needn't show which atom is held most loosely.", "At 600 K its phonons are strongly damped. Heat then also shifts their frequencies, which is left out, and can change the value by a third or more. The 4f levels of Sm, which scatter phonons and hold heat in a real crystal, are left out.", "A separate calculation of its harmonic spectrum, by frozen waves, found no imaginary mode at its own wavevectors."]}, "run_times": {"this_property": ["Drawing of randomly displaced supercells: 3 s on 4 vCPUs (AMD EPYC).", "Our DFT code, r²SCAN single point, 52 runs: from 13 s (152 atoms, 2 k-points) to 3.8 min (190 atoms, 2×2×2 k-mesh) on 16 vCPUs, summing to 48 min.", "Our DFT code, r²SCAN DFPT permittivity and Born charges with their ground state (38 atoms, 28 k-points, 192-point k-mesh for the field's response in a reduced basis): 23 min on 16 vCPUs (Intel Xeon).", "phono3py and FourPhonon, phonon Boltzmann transport with three-phonon scattering and randomly sampled four-phonon processes, after a fit of force constants to given forces (38 atoms, 135 three-phonon q-points): 5.7 min on 16 vCPUs (AMD EPYC).", "Together these used 20 vCPU-hours."]}}